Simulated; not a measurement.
{"formula": "Cs5Nb2S4Cl9", "space_group": "Immm", "property": "point defect", "of": {"defect": "Nb vacancy"}, "method": {"name": "DD-RSH-CAM supercell at one k-point, with the atoms held where r²SCAN+rVV10 left them after a search in PBEsol, and corrected for its size", "program": "VASP 6.6.1, with our DFT code for the band gap and the permittivities, and pydefect 0.10.1 for the correction"}, "notes": ["Charges from +3 to −3 were calculated, in a supercell of 60 atoms whose images lie 10.3 Å apart. There, at one mean-value k-point, away from Γ, VASP relaxed 13 defect structures with PBEsol, and then, with r²SCAN+rVV10, the best at each charge that the defect held. A relaxation stops, often at its first step in the second functional, once it is predicted to gain under 4 meV more in the first or 8 meV in the second, and that gain is counted. One that runs out of steps may have up to 50 meV left. The size correction (after Kumagai and Oba) uses a static permittivity of 5.6 to 6.2 by axis.", "VASP then ran DD-RSH-CAM on four of the defect's structures and on the perfect cell, with the atoms held. Those are the states that were stable in r²SCAN or might become so, and the hybrid hasn't tested any other charge. The valence-band top is the perfect cell's highest level, moved by r²SCAN's step from its k-point to the true top, and the gap of 4.2 eV is DD-RSH-CAM's by our DFT code. DD-RSH-CAM's share of exact exchange falls from 100% at short range to 31% at long range, which is the inverse of the crystal's electronic permittivity, and is half way between at 0.4 Å. Where a band edge is made of d levels whose shell isn't full, DD-RSH-CAM's gap can be far too wide: by 1 to 3 eV in the monoxides from MnO to NiO (Liu et al., 2020, J. Phys.: Condens. Matter 32, 015502). In our tests it is 0.7 eV too wide in TiO₂, whose shell is empty, and in LiCoO₂, whose cobalt has no moment, it is 6.5 eV where HSE06 gives 4.2.", "Only the nearest neighbours are listed, so longer bonds may be left out.", "The remaining notes are on the crystal's structure and ground state.", "The gap in r²SCAN+rVV10 is typically 20 to 30% too narrow, by our tests."], "caution": "Some of these results are doubtful; see the notes after them.", "values": {"host_band_gap_eV": 4.16, "stable_charges": [0, -1, -2, -3], "further_charges_may_be_stable": true, "transition_levels": [{"charges": "0/-1", "above_valence_band_eV": 1.2, "below_conduction_band_eV": 2.96}, {"charges": "-1/-2", "above_valence_band_eV": 2.06, "below_conduction_band_eV": 2.1}, {"charges": "-2/-3", "above_valence_band_eV": 2.71, "below_conduction_band_eV": 1.45}]}, "structure": {"cell": {"a": 7.167, "b": 10.336, "c": 16.25}, "sites": [["Cs", "2a", 0, 0, 0], ["Cs", "8l", 0, 0.2798, 0.3369], ["Nb", "4j", 0.5, 0, 0.4106], ["S", "8n", 0.2475, 0.4029, 0], ["Cl", "2b", 0, 0.5, 0.5], ["Cl", "8l", 0, 0.254, 0.1295], ["Cl", "8m", 0.2596, 0, 0.2962]], "relaxed_in": "r²SCAN+rVV10", "starting_structure": "a calculated one from the Materials Project"}, "ground_state": {"method": "r²SCAN+rVV10", "program": "our DFT code", "energy_above_hull_meV_per_atom": 0, "magnetic_order": "none"}, "notes_on_the_results": {"notes": ["As the Fermi level rises through the gap, the defect's charge goes from 0 to −1, then −2, then −3. (0/−1) lies 1.20 eV above the valence-band top and 2.96 eV below the conduction-band bottom. (−1/−2) lies 2.06 eV above the valence-band top and 2.10 eV below the conduction-band bottom. (−2/−3) lies 2.71 eV above the valence-band top and 1.45 eV below the conduction-band bottom. No positive state was found to be stable in the gap (but no starting structure put a second hole into the first one's distortion).", "Counting from the valence-band top, the study from r²SCAN+rVV10's energies, in HSE06's gap of 2.7 eV, has (0/−1) at 0.79 eV; (−1/−2) at 1.39 eV; (−2/−3) at 2.02 eV. That puts (0/−1) 1.89 eV, (−1/−2) 1.29 eV and (−2/−3) 0.67 eV below HSE06's conduction-band bottom. That study's energy at a charge of 0 isn't plain r²SCAN's, whose self-interaction tends to spread a carrier. The trapped hole's energy is taken from its orbital, as calculated in the same structure without that carrier.", "At a charge of 0, with one unpaired electron and 86% of the atoms' spin on two Nb, one S atom nearby moves 1.1 Å towards the site, and then has 2 S at 1.97 to 2.33 Å, while one other S atom moves 1.1 Å towards the site. At a charge of −1, one S atom nearby moves 1.1 Å towards the site, and then has 2 S at 1.97 to 2.37 Å, while one other S atom moves 1.0 Å towards the site. At a charge of −2, with one unpaired electron and 73% of the atoms' spin on three S, one Cl atom nearby moves 1.3 Å away from the site, and then has 5 Cs at 3.33 to 3.63 Å and 3 Cl at 3.44 to 3.47 Å, while one other Cl atom moves 1.3 Å away from the site. At a charge of −3, one Cl atom nearby moves 1.3 Å away from the site, and then has 5 Cs at 3.32 to 3.60 Å and 3 Cl at 3.40 to 3.49 Å, while one other Cl atom moves 1.3 Å away from the site.", "At a charge of −3, DD-RSH-CAM leaves a force of 0.8 eV/Å, net of any in the perfect cell, on an atom, so that state might gain up to some tenths of an eV by relaxing. With self-interaction taken out, the study in r²SCAN traps a hole 0.79 eV from the valence-band top, at a charge of 0. Methods can differ by half an eV or more on such a carrier, even on one structure.", "The study in r²SCAN has these doubts, which the hybrid hasn't tested. Two or more of the vacancy's holes can bond the anions around it in many ways, and the search began from few of those. In our tests on cations' vacancies a wider one lowered some states by over 1 eV, and changed the stable charges of 25 of 38, mostly by adding a positive one low in the gap. So at the charges that hold that many holes the energy may be too high, and a stable charge or a level may be missing or wrong.", "In the study in r²SCAN, the last electron at a charge of −3 is bound hardly more deeply, if at all, than one that traps itself in the perfect crystal, which gains 0.69 eV with its self-interaction avoided. So it may belong or pass to the host, and that charge may not be stable."], "on_the_method": {"known_error": "This sort of defect wasn't checked systematically, but donors' levels deeper than 0.1 eV were 0.4 eV from measured ones on average, and anion vacancies' 0.2 eV."}}, "run_times": {"this_property": ["Our DFT code, r²SCAN DFPT permittivity and Born charges with their ground state (20 atoms, 24 k-points, further k-points of its own for the field's response): 22 s on 16 vCPUs (AMD EPYC).", "Our DFT code, RPA@r²SCAN dielectric matrix at one q-point with its ground state (20 atoms, 3 k-points, 2,511 empty bands, 100 eV screening cutoff): 5.3 min on 16 vCPUs (Intel Xeon).", "Our DFT code, DD-RSH-CAM single point (20 atoms, 32 k-points): 4.0 min on 32 vCPUs (Intel Xeon).", "Our DFT code, r²SCAN single point, 2 runs (20 atoms): 14 s (24 k-points) and 35 s (72 k-points) on 4 vCPUs (AMD EPYC).", "Our DFT code, r²SCAN single point with band energies, 2 runs (20 atoms, 24 k-points): 12 s (bands at 24 k-points) and 25 s (bands at 35 k-points) on 16 vCPUs (AMD EPYC).", "Our DFT code, HSE06 single point (20 atoms, 32 k-points): 1.7 min on 32 vCPUs (Intel Xeon).", "Our DFT code, r²SCAN single point with band energies (20 atoms, 45 k-points, bands at 4 k-points): 16 s on 4 vCPUs (AMD EPYC).", "Our DFT code, r²SCAN DFPT Γ-point phonons, permittivity and Born charges with their ground state (20 atoms, 24 k-points, further k-points of its own for the field's response): 68 s on 16 vCPUs (AMD EPYC).", "pydefect, finite-size charge corrections, 30 runs: 2 to 3 s each on 4 vCPUs (AMD EPYC), summing to 77 s.", "Its runs, timed or not, include those on the perfect crystal, and the semilocal search for the defect's structures."]}}